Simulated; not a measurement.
{"formula": "Ca2Au9Ga3", "space_group": "C222", "property": "electric field gradients and quadrupole couplings", "method": {"name": "r²SCAN", "program": "dft", "known_error": "These runs use's own PAW data, which differ from the ground state's."}, "notes": ["The gradients are for atoms at rest. Vzz is the tensor's principal value of largest size. A coupling is the size of eQVzz/h, for the isotope's tabulated quadrupole moment Q (Stone, IAEA, INDC(NDS)-0833, 2021). A site's number counts its element's sites in the structure's order.", "Spin–orbit coupling is left out, which can move the gradients at and beside Au. In our tests it moved some heavy elements' by next to nothing, and Bi's in Bi₂Se₃ by over half."], "caution": "Some of these results are doubtful; see the notes after them.", "structure": {"cell": {"a": 5.333, "b": 9.974, "c": 9.928}, "sites": [["Ca", "4k", 0.25, 0.25, 0.2417], ["Au", "2a", 0, 0, 0], ["Au", "4k", 0.25, 0.25, 0.5431], ["Au", "4k", 0.25, 0.25, 0.939], ["Au", "8l", 0.2482, 0.4497, 0.7407], ["Ga", "2b", 0, 0.5, 0], ["Ga", "2c", 0.5, 0, 0.5], ["Ga", "2d", 0, 0, 0.5]], "relaxed_in": "r²SCAN", "starting_structure": "a calculated one, made by putting other elements into a structure from the Materials Project or the Crystallography Open Database and relaxing it with the learned potential PET-OMat"}, "values": {"sites": {"Ca": {"Vzz_1e21_V_per_m2": 0.32, "asymmetry": 0.01, "isotope": "43Ca", "quadrupole_coupling_size_MHz": 0.317, "highest_NQR_line_MHz": 0.068}, "Au1": {"Vzz_1e21_V_per_m2": 4.46, "asymmetry": 0.54, "Vzz_axis": "along a (towards a neighbouring Ga)", "isotope": "197Au", "quadrupole_coupling_size_MHz": 59.0, "highest_NQR_line_MHz": 30.9}, "Au2": {"Vzz_1e21_V_per_m2": 13.3, "asymmetry": 0.99, "isotope": "197Au", "quadrupole_coupling_size_MHz": 176, "highest_NQR_line_MHz": 102}, "Au3": {"Vzz_1e21_V_per_m2": -12.3, "asymmetry": 0.86, "Vzz_axis": "at 52° to its shortest bond (to Au)", "isotope": "197Au", "quadrupole_coupling_size_MHz": 162, "highest_NQR_line_MHz": 90.5}, "Au4": {"Vzz_1e21_V_per_m2": 13.1, "asymmetry": 0.48, "Vzz_axis": "along b (towards a neighbouring Ca)", "isotope": "197Au", "quadrupole_coupling_size_MHz": 174, "highest_NQR_line_MHz": 90.1}, "Ga1": {"Vzz_1e21_V_per_m2": -3.54, "asymmetry": 0.38, "isotope": "69Ga", "quadrupole_coupling_size_MHz": 14.7, "highest_NQR_line_MHz": 7.5}, "Ga2": {"Vzz_1e21_V_per_m2": 1.83, "asymmetry": 0.53, "isotope": "69Ga", "quadrupole_coupling_size_MHz": 7.55, "highest_NQR_line_MHz": 3.95}, "Ga3": {"Vzz_1e21_V_per_m2": 1.82, "asymmetry": 0.98, "isotope": "69Ga", "quadrupole_coupling_size_MHz": 7.51, "highest_NQR_line_MHz": 4.32}}}, "ground_state": {"method": "r²SCAN", "program": "dft", "energy_above_hull_meV_per_atom": 41, "magnetic_order": "none"}, "notes_on_the_results": {"notes": ["At Au1, a coarser mesh of k-points changes the gradient by 10%.", "At Au4, a coarser mesh of k-points changes the gradient by 5%.", "By Löwdin's projections in the DFT code, Au2's d orbitals hold 9.68 electrons, and dxy + dx²−y² − (dxz + dyz)/2 − dz² is −0.05, with z along the axis of Vzz; Au3's d orbitals hold 9.71 electrons, and dxy + dx²−y² − (dxz + dyz)/2 − dz² is +0.01, with z along the axis of Vzz; Au4's d orbitals hold 9.69 electrons, and dxy + dx²−y² − (dxz + dyz)/2 − dz² is −0.04, with z along the axis of Vzz. These counts move charge from anions to cations, so they compare only between sites with like neighbours, and to about 0.03 electron. A positive imbalance makes Vzz more positive, but uneven p orbitals, which aren't counted, often outweigh it.", "The gradient at Au1, Au2, Au3 and Au4 is less sure than the known error says. Those of linear gold(I) were 11 to 38% too small, and those of square-planar gold(III) up to 1.9 mm/s off, most of all where the measured one is near zero.", "At Ca, Ga1, Ga2 and Ga3, a coarser mesh of k-points may change the gradient by up to a quarter, or by 0.04 × 10²¹ V/m² where it is small.", "Where the asymmetry is near 1, Vzz's sign and axis say little.", "The remaining notes are on the crystal's structure and ground state.", "The crystal lies 41 meV per atom above another structure of this formula, one from Alexandria in space group C2/c."]}, "run_times": {"this_property": ["r²SCAN single point with electric field gradients (14 atoms, 800 k-points): 2.8 min on 4 vCPUs (Intel Xeon).", "r²SCAN single point with electric field gradients on a coarser k-mesh as a check (14 atoms, 384 k-points): 2.2 min on 4 vCPUs (Intel Xeon).", "r²SCAN single point (14 atoms, 384 k-points): 48 s on 16 vCPUs (Intel Xeon).", "Together these used 33 vCPU-minutes."]}}